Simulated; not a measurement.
{"formula": "NaBaP3O9", "space_group": "P2_12_12_1", "property": "relaxed structure and ground state", "method": {"name": "rVV10", "program": "VASP 6.6.1", "in_general": "The crystal is relaxed with density functional theory in VASP, a plane-wave PAW code, using rVV10, a nonlocal van der Waals functional, with spin. DFT starts from a learned potential's guess (PET-MAD or PET-OMat) where that lies near the starting structure, and from the starting structure too where the guess goes far. A few collinear magnetic orders are tried wherever a moment survives, and the relaxation keeps the starting symmetry unless such an order lowers it. All this is at 0 K, for perfectly ordered crystals, without zero-point energy, spin–orbit coupling or a Hubbard U. VASP gives the energies, forces and stresses, and our own optimiser moves the atoms and the cell, with the stress corrected for the finite cutoff."}, "structure": {"cell": {"a": 5.754, "b": 11.14, "c": 12.334}, "sites": [["Na", "4a", 0.1052, 0.0238, 0.3642], ["Ba", "4a", 0.0994, 0.3909, 0.4163], ["P", "4a", 0.0954, 0.3005, 0.6863], ["P", "4a", 0.1031, 0.6521, 0.6404], ["P", "4a", 0.1172, 0.914, 0.6273], ["O", "4a", 0.01, 0.0605, 0.9311], ["O", "4a", 0.0265, 1.0043, 0.5469], ["O", "4a", 0.0904, 0.1802, 0.7615], ["O", "4a", 0.0869, 0.4055, 0.7782], ["O", "4a", 0.1027, 0.7804, 0.5746], ["O", "4a", 0.1194, 0.8045, 0.8849], ["O", "4a", 0.1523, 0.0635, 0.1808], ["O", "4a", 0.1645, 0.3713, 0.1919], ["O", "4a", 0.1756, 0.6921, 0.1276]], "relaxed_in": "rVV10", "starting_structure": "a measured one from the Crystallography Open Database", "before_relaxation": {"space_group": "P2_12_12_1", "cell": {"a": 5.785, "b": 11.055, "c": 12.278}, "sites": [["Na", "4a", 0.1016, 0.0236, 0.3643], ["Ba", "4a", 0.0985, 0.392, 0.4193], ["P", "4a", 0.0905, 0.2992, 0.6863], ["P", "4a", 0.1043, 0.6526, 0.6424], ["P", "4a", 0.1152, 0.9134, 0.629], ["O", "4a", 0.0069, 0.0623, 0.9303], ["O", "4a", 0.0216, 0.9992, 0.5478], ["O", "4a", 0.0799, 0.1804, 0.7622], ["O", "4a", 0.085, 0.4043, 0.7769], ["O", "4a", 0.1114, 0.7794, 0.5791], ["O", "4a", 0.1168, 0.8027, 0.8846], ["O", "4a", 0.1548, 0.0595, 0.1807], ["O", "4a", 0.1622, 0.3703, 0.1937], ["O", "4a", 0.18, 0.6929, 0.1306]]}}, "values": {"volume_Å3_per_atom": 14.12, "density_g_per_cm3": 3.34, "formation_energy_eV_per_atom": -2.493, "band_gap_eV": 5.16, "least_direct_gap_eV": 5.16, "magnetic_order": "none"}, "measured": ["Measured at an unlisted temperature: a = 5.785 Å, b = 11.055 Å and c = 12.278 Å (Martin and Mitschler, Acta Crystallographica B 28, 2348, 1972; COD 2107409). The relaxed volume is 0.7% larger. In the measured cell, the relaxed fractional coordinates put every atom within 0.08 Å of its measured place."], "notes_on_the_results": {"notes": ["Relaxed NaBaP₃O₉: space group P2_12_12_1, 56 atoms in the primitive cell, 14.12 Å³ per atom, 3.34 g/cm³", "Neighbours: Na has 6 O at 2.31 to 2.54 Å [NaO₆ octahedron, uneven bonds, angles 72 to 113°; 1 more O at 3.14 Å]. Ba has 8 O at 2.69 to 3.05 Å [1 more O at 3.36 Å]. P1, P2 and P3 have 4 O at 1.50 to 1.67 Å. O1, O2, O7 and O8 have 1 P at 1.50 to 1.51 Å, 1 Na at 2.31 to 2.54 Å and 1 Ba at 2.69 to 2.80 Å. O3, O4 and O5 have 2 P at 1.63 to 1.67 Å (123 to 127° apart). O6 and O9 have 1 P at 1.51 to 1.52 Å, 1 Na at 2.48 to 2.50 Å and 2 Ba at 2.74 to 3.05 Å. The shortest Na–Ba distance is 3.94 Å.", "Formation energy: −2.493 eV per atom, from bcc Na (space group Im-3m), bcc Ba (space group Im-3m), black P (space group Cmce; measured enthalpies usually start from red P or else from white P, which lies higher) and O₂ molecules.", "Magnetism: no moments survive from a start with parallel spins.", "Band gap (rVV10): 5.16 eV, direct, at Γ."]}, "run_times": {"this_calculation": ["The learned potential PET-MAD, first guess at the structure, which DFT may not use (56 atoms): 19 s on 4 vCPUs (AMD EPYC).", "VASP, rVV10 single point, 2 runs (56 atoms): 5.9 min (8 k-points, spin-polarised, light settings) and 6.8 min (36 k-points) on 32 vCPUs (Intel Xeon).", "The learned potential PET-OMat, finite-difference Hessian to precondition DFT's relaxation (56 atoms): 21 s on 4 vCPUs (AMD EPYC).", "VASP, rVV10 relaxation (56 atoms, 8 k-points, 4 steps): 13 min on 32 vCPUs (Intel Xeon).", "VASP, rVV10 single point with band energies (56 atoms, 12 k-points, bands at 76 k-points): 25 min on 32 vCPUs (Intel Xeon).", "Together these used 27 vCPU-hours."]}}